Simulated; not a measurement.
{"formula": "Tb6NiBr10", "space_group": "P-1", "property": "relaxed structure and formation energy", "method": {"name": "r²SCAN+rVV10", "program": "our DFT code", "known_error": "On compounds with a large volume per atom in our tests, it missed measured formation enthalpies by 0.06 eV per atom and volumes by 1.7% on average. Its competing phases and elements may have used one too. Put on one zero, their energies agreed within 0.13 meV per atom in nine of ten, but about one magnetic run in fifty ended in another state."}, "notes": ["The hull is built from a list of measured and predicted phases of these elements, in the same method. Most of those were relaxed by a learned potential and then loosely by DFT, which in a few left the potential's cell as it was.", "A label such as Tb1 counts that element's sites, in the structure's order.", "Our list of phases has no other structure of this formula, so none was compared.", "Tb is calculated as trivalent, with its 4f electrons held in the core, so their moment and levels are left out. Its PAW file is pslibrary's, regenerated with an added f projector that was set by agreement with VASP.", "Holding 4f in the core leaves false steps in formation energy from one lanthanide to the next. The energy above the hull mostly cancels these steps. A frozen 4f shell overstates the lanthanides' contraction. In our r²SCAN tests against measured cells, insulators' volumes were typically 2% too large with Pr or Nd and 1 to 2% too small with Dy to Tm, against 0.5% too large with Y, La or Lu."], "caution": "Some of these results are doubtful; see the notes after them.", "values": {"formation_energy_eV_per_atom": -1.809, "energy_above_hull_meV_per_atom": 0, "band_gap_eV": 0.5, "gap_is_direct": false, "least_direct_gap_eV": 0.58, "density_g_per_cm3": 5.84, "volume_Å3_per_atom": 30.32, "magnetic_order_without_4f_moments": "none", "dimensions_of_bonding": 3, "is_polar": false, "nearest_neighbours_Å": {"Tb–Ni": 2.6, "Tb–Br": 2.8}, "neighbours": {"Tb1": "1 Ni at 2.63 Å, 5 Br (1 at 2.81, 2 at 2.91 and 2 at 3.00 Å) and 3 Tb (1 at 3.60, 1 at 3.69 and 1 at 3.70 Å)", "Tb2 and Tb3": "1 Ni at 2.60 to 2.62 Å, 5 Br at 2.80 to 3.03 Å and 4 Tb at 3.60 to 3.81 Å", "Ni": "6 Tb (2 at 2.60, 2 at 2.62 and 2 at 2.63 Å) [octahedron, angles 87 to 93°]", "Br1, Br2 and Br3": "3 Tb at 2.89 to 3.03 Å", "Br4": "2 Tb at 2.80 and 2.81 Å (80° apart)", "Br5": "4 Tb (1 at 2.96, 1 at 2.99 and 2 at 3.00 Å)"}, "lowest_mixture_of_other_formulas": [{"formula": "Tb7NiBr12", "space_group": "R-3", "share_of_atoms": 0.941, "formation_energy_eV_per_atom": -1.822, "structure_is_by_analogy": true}, {"formula": "Tb3NiBr3", "space_group": "I4_132", "share_of_atoms": 0.041, "formation_energy_eV_per_atom": -1.425, "structure_is_by_analogy": true}, {"formula": "TbNiBr", "space_group": "R-3m", "share_of_atoms": 0.018, "formation_energy_eV_per_atom": -1.21, "structure_is_from": "Alexandria"}], "energy_above_that_mixture_meV_per_atom": -14}, "structure": {"cell": {"a": 7.196, "b": 8.998, "c": 8.997, "alpha": 108.64, "beta": 97.29, "gamma": 106.09}, "sites": [["Tb", "2i", 0.0248, 0.6997, 0.9051], ["Tb", "2i", 0.1212, 0.0412, 0.7513], ["Tb", "2i", 0.3643, 0.1383, 0.1795], ["Ni", "1a", 0, 0, 0], ["Br", "2i", 0.0888, 0.3703, 0.8192], ["Br", "2i", 0.2033, 0.7304, 0.6392], ["Br", "2i", 0.2676, 0.0856, 0.4646], ["Br", "2i", 0.3705, 0.4686, 0.2772], ["Br", "2i", 0.4492, 0.8168, 0.0885]], "relaxed_in": "r²SCAN+rVV10", "before_relaxation": {"source": "a calculated one from the Materials Project", "space_group": "P-1", "cell": {"a": 7.286, "b": 9.091, "c": 9.115, "alpha": 108.41, "beta": 97.13, "gamma": 105.78}, "sites": [["Tb", "2i", 0.027, 0.703, 0.9061], ["Tb", "2i", 0.1224, 0.0436, 0.7548], ["Tb", "2i", 0.3583, 0.1348, 0.1777], ["Ni", "1a", 0, 0, 0], ["Br", "2i", 0.0866, 0.37, 0.8228], ["Br", "2i", 0.2107, 0.7379, 0.647], ["Br", "2i", 0.2589, 0.087, 0.4624], ["Br", "2i", 0.3615, 0.461, 0.2745], ["Br", "2i", 0.4508, 0.8185, 0.0867]]}}, "notes_on_the_results": {"notes": ["DFT reaches this structure both by itself and after a learned potential has taken the relaxation's first steps. No distortion of lower symmetry was looked for, except any that an order of spins or orbitals brings, so the crystal may be unstable against one.", "With a gap as narrow as this crystal's, r²SCAN+rVV10 can put the wrong valley lowest, as it does in Ge.", "The formation energy is relative to hcp Tb (taken without spin, though weak 5d moments would lower it by about 20 meV per atom), ferromagnetic fcc Ni and solid Br₂.", "No lower state came from starting with parallel spins.", "The band gap is indirect, from the zone-boundary point k = (0.5, 0, 0) to the zone-boundary point k = (0.5, −0.5, 0). The least direct gap lies at the zone-boundary point k = (0.5, −0.5, 0). Here k is in the reciprocal axes of the conventional cell.", "At its size, the gap in r²SCAN+rVV10 is typically 20 to 40% too narrow, by our tests, and can be under half the real one."]}, "run_times": {"relaxation_and_ground_state": ["The learned potential PET-OMat, first guess at the structure, which DFT may not use (17 atoms): 9 s on 4 vCPUs (Intel Xeon).", "Our DFT code, r²SCAN+rVV10 single point, 7 runs (17 atoms): from 6 s (36 k-points, light settings) to 28 s (96 k-points) on 16 vCPUs (AMD EPYC), summing to 2.1 min.", "Our DFT code, r²SCAN+rVV10 relaxation, 2 runs (17 atoms, 36 k-points): 18 s (5 steps) and 20 s (4 steps) on 16 vCPUs (AMD EPYC).", "Our DFT code, r²SCAN+rVV10 single point with band energies, 3 runs (17 atoms, 48 k-points): from 13 s (bands at 15 k-points) to 28 s (bands at 155 k-points) on 16 vCPUs (AMD EPYC), summing to 59 s.", "Together these used 60 vCPU-minutes."]}}